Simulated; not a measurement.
{"formula": "La2CuSi3", "space_group": "Imm2", "property": "relaxed structure and formation energy", "method": {"name": "r²SCAN", "program": "dft", "known_error": "On alloys and other crystals with few anions or none in our tests, it missed measured formation enthalpies by 0.05 eV per atom and volumes by 1.5% on average. Its competing phases and elements may have used any of our builds. Put on one zero, their energies agreed within 0.13 meV per atom in nine of ten, but about one magnetic run in fifty ended in another state."}, "notes": ["A learned potential took the relaxation's first steps, and DFT finished it. No distortion of lower symmetry was looked for, except any that an order of spins or orbitals brings, so the crystal may be unstable against one.", "The hull is built from a list of measured and predicted phases of these elements, in the same method. Most of those were relaxed by a learned potential and then loosely by DFT, which in a few left the potential's cell as it was.", "In our tests the cohesive energies of 22 transition metals missed by 0.4 eV per atom on average, and a compound carries its elements' errors in proportion.", "The states at the Fermi level are averaged over about 0.1 eV.", "A label such as La1 counts that element's sites, in the structure's order.", "The formation energy is relative to double hcp La, fcc Cu and diamond Si."], "caution": "Some of these results are doubtful; see the notes after them.", "structure": {"cell": {"a": 4.214, "b": 4.295, "c": 14.147}, "sites": [["La", "2a", 0, 0, 0], ["La", "2b", 0, 0.5, 0.2538], ["Cu", "2a", 0, 0, 0.5878], ["Si", "2a", 0, 0, 0.4217], ["Si", "2b", 0, 0.5, 0.6663], ["Si", "2b", 0, 0.5, 0.8342]], "relaxed_in": "r²SCAN", "before_relaxation": {"source": "a guess, made by putting other elements into another crystal's structure, and relaxing or resizing it with learned potentials", "space_group": "Imm2", "cell": {"a": 4.191, "b": 4.301, "c": 14.187}, "sites": [["La", "2a", 0, 0, 0], ["La", "2b", 0, 0.5, 0.2534], ["Cu", "2a", 0, 0, 0.5882], ["Si", "2a", 0, 0, 0.4208], ["Si", "2b", 0, 0.5, 0.6666], ["Si", "2b", 0, 0.5, 0.8335]]}}, "values": {"formation_energy_eV_per_atom": -0.762, "energy_above_hull_meV_per_atom": 49, "cohesive_energy_eV_per_atom": 5.06, "band_gap_eV": 0.0, "states_at_fermi_level_per_eV_per_atom": 0.46, "unenhanced_sommerfeld_coefficient_mJ_per_K2_per_mol_of_atoms": 1.09, "density_g_per_cm3": 5.52, "volume_Å3_per_atom": 21.34, "magnetic_order": "ferromagnetic", "kind_of_order_is_decided_in_this_method": false, "net_moment_μB_per_formula_unit": 0.36, "dimensions_of_bonding": 3, "is_polar": true, "nearest_neighbours_Å": {"Cu–Si": 2.35, "Si–Si": 2.38, "La–Cu": 3.16, "La–Si": 3.16}, "neighbours": {"La1": "8 Si (2 at 3.16, 2 at 3.18 and 4 at 3.21 Å) and 4 Cu at 3.25 Å", "La2": "2 Cu at 3.16 Å and 10 Si (2 at 3.20, 4 at 3.22 and 4 at 3.25 Å)", "Cu": "3 Si (1 at 2.35 and 2 at 2.42 Å) and 6 La (2 at 3.16 and 4 at 3.25 Å)", "Si1": "1 Cu at 2.35 Å, 2 Si at 2.44 Å and 6 La (2 at 3.20 and 4 at 3.21 Å)", "Si2": "1 Si at 2.38 Å, 2 Cu at 2.42 Å and 6 La (2 at 3.16 and 4 at 3.25 Å)", "Si3": "3 Si (1 at 2.38 and 2 at 2.44 Å) and 6 La (2 at 3.18 and 4 at 3.22 Å)"}, "lowest_mixture_of_other_formulas": [{"formula": "La3Cu2Si4", "space_group": "C2/m", "share_of_atoms": 0.75, "formation_energy_eV_per_atom": -0.773, "structure_is_from": "Alexandria"}, {"formula": "LaSi2", "space_group": "I4_1/amd", "share_of_atoms": 0.25, "formation_energy_eV_per_atom": -0.705, "structure_is_from": "the Materials Project"}], "energy_above_that_mixture_meV_per_atom": -6}, "notes_on_the_results": {"notes": ["The crystal lies 49 meV per atom above another structure of this formula, one from Alexandria in space group Fmmm. That structure has a formation energy of −0.811 eV per atom and 21.4 Å³ per atom, and is listed with 12 atoms in its primitive cell. On its own mesh of k-points, that structure's gap is zero in r²SCAN.", "The relaxed crystal is itself among the listed phases, one built by analogy with a form of Er₂CuSi₃.", "The magnetic order is undecided, since the lowest states are too close to rank with confidence. DFT often gives a metal weak moments that the real one lacks, so this one's may not be real."]}, "run_times": {"relaxation_and_ground_state": ["The learned potential PET-MAD, first guess at the structure, which DFT may not use (6 atoms): 12 s on 4 vCPUs (AMD EPYC).", "r²SCAN single point, 8 runs (6 atoms): from 10 s (243 k-points, light settings) to 31 s (243 k-points, spin-polarised, light settings) on 4 vCPUs (Intel Xeon), summing to 2.4 min.", "r²SCAN single point, 6 runs (spin-polarised): from 14 s to 52 s (both of those: 12 atoms, 144 k-points, light settings) on 16 vCPUs, summing to 2.9 min.", "r²SCAN relaxation (6 atoms, 288 k-points, 5 steps): 26 s on 4 vCPUs (Intel Xeon).", "r²SCAN single point with band energies (6 atoms, 768 k-points, bands at 296 k-points, spin-polarised): 17 s on 16 vCPUs (AMD EPYC).", "Together these used 63 vCPU-minutes."]}}